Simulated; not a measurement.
{"formula": "CsMn2InCl6", "space_group": "C2/c", "property": "relaxed structure and formation energy", "method": {"name": "r²SCAN+U+rVV10 (U = 1.7 eV on Mn)", "program": "dft", "known_error": "On oxides and halides with a U in our tests, it missed measured formation enthalpies by 0.03 eV per atom and volumes by 2% on average. Its competing phases and elements may have used any of our builds. Put on one zero, their energies agreed within 0.13 meV per atom in nine of ten, but about one magnetic run in fifty ended in another state."}, "notes": ["A learned potential took the relaxation's first steps, and DFT finished it. No distortion of lower symmetry was looked for, except any that an order of spins or orbitals brings, so the crystal may be unstable against one.", "The hull is built from a list of measured and predicted phases of these elements, in the same method. Most of those were relaxed by a learned potential and then loosely by DFT, which in a few left the potential's cell as it was.", "The energies of the metals with a U, and of O₂, F₂ and Cl₂, each have a shift that is fitted to measured formation enthalpies.", "A label such as Cl1 counts that element's sites, in the structure's order.", "The formation energy is relative to bcc Cs, Mn's fitted energy, fcc In and Cl₂'s fitted energy.", "Our list of phases has no other structure of this formula, so none was compared.", "In our tests on five chlorides and bromides, the gap in r²SCAN with a U was up to 1.5 eV too narrow.", "r²SCAN+U+rVV10 can choose the wrong magnetic order, or give one to a crystal that really has none."], "caution": "Some of these results are doubtful; see the notes after them.", "values": {"formation_energy_eV_per_atom": -1.58, "energy_above_hull_meV_per_atom": 98, "band_gap_eV": 3.44, "gap_is_direct": true, "least_direct_gap_eV": 3.44, "density_g_per_cm3": 3.18, "volume_Å3_per_atom": 29.8, "magnetic_order": "antiferromagnetic", "kind_of_order_is_decided_in_this_method": true, "net_moment_μB_per_formula_unit": 0.0, "dimensions_of_bonding": 3, "is_polar": false, "nearest_neighbours_Å": {"Mn–Cl": 2.32, "In–Cl": 2.98, "Cs–Cl": 3.46}, "neighbours": {"Cs": "10 Cl (8 at 3.46 to 3.74 and 2 at 4.20 Å) and 2 In at 4.09 Å", "Mn": "4 Cl at 2.32 to 2.45 Å [MnCl₄ tetrahedron, angles 98 to 118°]", "In": "6 Cl (2 at 2.98, 2 at 3.07 and 2 at 3.14 Å)", "Cl1": "1 Mn at 2.34 Å, 2 In at 2.98 and 3.07 Å and 1 Cs at 3.46 Å", "Cl2": "2 Mn at 2.44 and 2.45 Å (117° apart) and 2 Cs at 3.51 and 3.74 Å", "Cl3": "1 Mn at 2.32 Å, 1 In at 3.14 Å (Mn–Cl–In 113°) and 2 Cs at 3.72 and 4.20 Å"}, "lowest_mixture_of_other_formulas": [{"formula": "CsMnCl3", "space_group": "R-3m", "share_of_atoms": 0.5, "formation_energy_eV_per_atom": -1.982, "structure_is_from": "the Materials Project"}, {"formula": "MnInCl3", "space_group": "Pnma", "share_of_atoms": 0.5, "formation_energy_eV_per_atom": -1.373, "structure_is_by_analogy": true}], "energy_above_that_mixture_meV_per_atom": 98}, "structure": {"cell": {"a": 14.219, "b": 12.052, "c": 7.258, "beta": 106.61}, "sites": [["Cs", "4e", 0, 0.204, 0.25], ["Mn", "8f", 0.223, 0.0843, 0.7607], ["In", "4e", 0, 0.6402, 0.25], ["Cl", "8f", 0.1075, 0.4465, 0.1536], ["Cl", "8f", 0.1327, 0.0266, -0.0163], ["Cl", "8f", 0.1982, 0.2722, 0.694]], "relaxed_in": "r²SCAN+U+rVV10 (U = 1.7 eV on Mn)", "before_relaxation": {"source": "a calculated one from the Alexandria database", "space_group": "C2/c", "cell": {"a": 14.309, "b": 13.545, "c": 7.447, "beta": 102.58}, "sites": [["Cs", "4e", 0, 0.1851, 0.25], ["Mn", "8f", 0.2146, 0.0882, 0.7675], ["In", "4e", 0, 0.599, 0.25], ["Cl", "8f", 0.1195, 0.4116, 0.1654], ["Cl", "8f", 0.1457, 0.0243, 0.0161], ["Cl", "8f", 0.1482, 0.2409, 0.682]]}}, "notes_on_the_results": {"notes": ["The crystal's relaxation moved far from the starting structure.", "Through its 4 Cl, Mn shares corners with 2 Mn (Mn–Cl–Mn 117°) and 3 In. Through its 6 Cl, In shares edges with 2 In, and corners with 6 Mn. That count leaves out Cs.", "Occupations of the d shells' natural orbitals, out of 1 for each spin, with U = 1.7 eV on Mn: Mn, majority 1.00 × 2, 0.99 × 3 and minority 0.08, 0.07 × 2, 0.03 × 2.", "The band gap is direct, at the zone-boundary point k = (1, 0, 0). Here k is in the reciprocal axes of the conventional cell."]}, "run_times": {"relaxation_and_ground_state": ["The learned potential PET-OMat, first guess at the structure, which DFT may not use (20 atoms): 6 s on 4 vCPUs (AMD EPYC).", "r²SCAN+U+rVV10 single point, 17 runs (spin-polarised): from 7 s (40 atoms, 6 k-points, light settings) to 31 s (20 atoms, 75 k-points) on 16 vCPUs, summing to 4.3 min.", "r²SCAN+U+rVV10 single point, 3 runs (20 atoms, 12 k-points, spin-polarised, light settings): 27 to 31 s each on 4 vCPUs (Intel Xeon), summing to 89 s.", "r²SCAN+U+rVV10 relaxation, 2 runs (20 atoms, 18 k-points, spin-polarised): 11 s (2 steps) and 44 s (11 steps) on 16 vCPUs (Intel Xeon).", "r²SCAN+U+rVV10 single point with band energies, 2 runs (20 atoms, 75 k-points, spin-polarised): 29 s (bands at 5 k-points) and 62 s (bands at 56 k-points) on 16 vCPUs (Intel Xeon).", "Together these used 1.9 vCPU-hours."]}}